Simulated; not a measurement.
{"formula": "CsHfON", "space_group": "Pca2_1", "property": "refractive index and optical absorption", "method": {"name": "r²SCAN by independent particles, moved to HSE06's gap, without excitons, local fields, phonons or spin–orbit coupling", "program": "dft", "known_error": "In our tests on 54 crystals with direct gaps over 1.2 eV, it missed the refractive index measured below the gap by 3% on average, while Abbe numbers were about a quarter too high, and absorption near the edge was often only half the measured."}, "notes": ["The remaining notes are on the crystal's structure and ground state.", "The gap in r²SCAN is typically 20 to 30% too narrow, by our tests."], "structure": {"cell": {"a": 6.442, "b": 9.034, "c": 5.927}, "sites": [["Cs", "4a", 0.0487, 0.1377, 0], ["Hf", "4a", 0.0909, 0.5874, 0.0189], ["O", "4a", 0.0378, 0.7941, 0.9944], ["N", "4a", 0.1368, 0.5347, 0.3558]], "relaxed_in": "r²SCAN", "starting_structure": "a calculated one from the Open Quantum Materials Database"}, "values": {"refractive_index_at_long_wavelengths": 1.97, "electronic_permittivity": 3.89, "refractive_index_at_589_nm": 2.02, "refractive_index_at_589_nm_by_polarisation": {"along a": 2.01, "along b": 2.01, "along c": 2.04}, "birefringence_at_long_wavelengths": 0.027, "birefringence_at_589_nm": 0.031, "abbe_number": 28, "onset_of_direct_absorption_at_1_per_μm_eV": 4.79, "onset_above_band_gap_eV": 0.45, "onset_of_direct_absorption_at_10_per_μm_eV": 4.97, "direct_absorption_at_589_nm_per_μm": 0, "efficiency_of_an_ideal_solar_cell_0.5_μm_thick_by_direct_absorption_percent": 0.0}, "ground_state": {"method": "r²SCAN", "program": "dft", "energy_above_hull_meV_per_atom": 19, "magnetic_order": "none"}, "notes_on_the_results": {"notes": ["Every transition is moved up by 0.64 eV, which makes the least direct gap 4.34 eV, as in HSE06. That is also its band gap.", "The transition across r²SCAN's least direct gap, at Γ, is weak: its Kane energy 2|p|²/m is 0.02 eV, as a mean over polarisations (0.00 along a, 0.00 along b and 0.05 along c). The first transition at that point whose mean Kane energy is 1 eV or more lies 0.70 eV higher.", "Direct absorption that is under 1 per μm, but can still matter in a thick piece, begins at the least direct gap of 4.34 eV.", "Some polarisation reaches 1 per μm at 4.70 eV, and at 4.85 eV all of them do, a spread of 0.15 eV. By axis, it is first reached at 4.85 eV along a, 4.70 eV along b and 4.79 eV along c.", "Up to 11 eV, the mean ε₂, smoothed by 0.1 eV, has a peak of 5.6 at 7.8 eV.", "The onsets share the error of HSE06's gap. In our tests on crystals other than halides to which it gave 4 to 6 eV, HSE06 missed 14 measured band gaps by 0.4 eV on average, nearly always too narrow, and 28 edges of absorption by as much, either way."]}, "run_times": {"this_property": ["HSE06 single point with band energies (16 atoms, 18 k-points, bands at 5 k-points): 16 s on 16 vCPUs (AMD EPYC).", "r²SCAN single point with independent-particle optics (16 atoms, 75 k-points, 178 bands, k·p interpolation between the k-points): 2.8 min on 4 vCPUs (Intel Xeon).", "r²SCAN single point with independent-particle optics (16 atoms, 75 k-points, 1 k-point for the optics, 54 empty bands): 60 s on 4 vCPUs (Intel Xeon).", "Together these used 20 vCPU-minutes."]}}